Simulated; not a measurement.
{"formula": "Ca2NiTe4O10Cl2", "space_group": "P-1", "property": "effective masses", "method": {"name": "r²SCAN+U without spin–orbit coupling or phonons, as the bare bands' conductivity masses, averaged over each edge's carriers at 300 K", "program": "The DFT code and BoltzTraP2 26.3.1"}, "notes": ["A carrier's mass is the harmonic mean over directions.", "The distance to the next band is the least at one k-point, among the states within 0.1 eV of the edge.", "A density-of-states mass is that of one band with both spins which would hold as many carriers.", "Spin–orbit coupling on its heavy atoms can change the masses markedly.", "The moments are held in their order, which a real crystal may have lost at 300 K. Another order, even of nearly the same energy, can halve or double a heavy mass.", "These masses can depend strongly on the U, and with the same U two codes differed by a quarter in one of our tests. Real carriers in such a crystal may hop as small polarons, which are left out.", "Coordinates of k are in the reciprocal axes of the conventional cell.", "The remaining notes are on the crystal's structure and ground state.", "In our tests on oxides of divalent Mn or Ni, the gap in r²SCAN with a U was mostly too narrow, by up to 1.8 eV.", "r²SCAN+U can choose the wrong magnetic order, or give one to a crystal that really has none."], "caution": "Some of these results are doubtful; see the notes after them.", "values": {"electron_mass_mₑ": 1.8, "electron_masses_by_direction_mₑ": {"at 5° from [101]": 1.3, "at 13° from [11−1]": 1.9, "at 17° from [1−10]": 2.6}, "electron_density_of_states_mass_mₑ": 1.9, "effective_density_of_conduction_states_at_300_K_per_cm3": 6.5e+19, "conduction_bottom_at": "zone-boundary point k = (0.5, 0.5, 0.5)", "distance_to_the_next_conduction_band_of_its_spin_eV": 0.27, "distance_to_the_conduction_bottom_of_the_other_spin_eV": 0.2, "hole_mass_mₑ": 5.9, "hole_masses_by_direction_mₑ": {"at 3° from a": 2.2, "at 7° from the normal to the ab plane": 26, "at 12° from the normal to the ac plane": 35}, "hole_density_of_states_mass_mₑ": 5.7, "effective_density_of_valence_states_at_300_K_per_cm3": 3.4e+20, "valence_top_at": "zone-boundary point k = (0, 0.5, 0)", "distance_to_the_next_valence_band_of_its_spin_eV": 0.18, "distance_to_the_valence_top_of_the_other_spin_eV": 0.2}, "structure": {"cell": {"a": 5.497, "b": 7.191, "c": 8.737, "alpha": 70.41, "beta": 79.45, "gamma": 77.47}, "sites": [["Ca", "2i", 0.1688, 0.0995, 0.6052], ["Ni", "1a", 0, 0, 0], ["Te", "2i", 0.3903, 0.1811, 0.1095], ["Te", "2i", 0.3895, 0.5856, 0.6484], ["Cl", "2i", 0.1125, 0.6372, 0.1437], ["O", "2i", 0.1117, 0.0556, 0.1849], ["O", "2i", 0.1669, 0.7972, 0.5394], ["O", "2i", 0.3321, 0.3991, 0.5246], ["O", "2i", 0.3501, 0.0438, 0.8728], ["O", "2i", 0.4503, 0.1797, 0.3236]], "relaxed_in": "r²SCAN+U (U = 2.4 eV on Ni)", "starting_structure": "a calculated one from the Open Quantum Materials Database"}, "ground_state": {"method": "r²SCAN+U", "program": "dft", "energy_above_hull_meV_per_atom": 0, "magnetic_order": "ferromagnetic", "kind_of_order_is_decided_in_this_method": false}, "notes_on_the_results": {"notes": ["The remaining notes are on the crystal's structure and ground state.", "The magnetic order is undecided, since the lowest states are too close to rank with confidence.", "The gap depends on the order: in r²SCAN+U and on the same k-points, another state, with opposed spins and no net moment, has a gap that is 0.14 eV wider."], "on_the_method": {"known_error": "We have no test on magnets or on bands as narrow as its holes', whose masses depend strongly on the functional and the U, and whose real carriers often hop as small polarons."}}, "run_times": {"this_property": ["r²SCAN+U single point with band energies, 5 runs (19 atoms, 120 k-points, spin-polarised): from 42 s (bands at 100 k-points) to 86 s (bands at 307 k-points) on 16 vCPUs (AMD EPYC), summing to 5.8 min.", "BoltzTraP2, band interpolation and Boltzmann transport (19 atoms, 10 bands, 630 irreducible k-points): 12 s on 4 vCPUs (AMD EPYC).", "Together these used 94 vCPU-minutes."]}}